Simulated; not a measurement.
{"material": "P4/mmm FePt(101) on Pm-3m YbPd(111)", "family": "joints between two conductors", "design": {"substrate": "YbPd", "film": "FePt", "fit": 1}, "method": "Our DFT code. r²SCAN+rVV10 with PAW at 480 eV and a dipole correction, on two stoichiometric slabs that meet at one interface, in vacuum. Each slab is about 12 Å thick. The learned potential PET-MAD, with D3, thins the strained film, relaxes each slab's far face, and searches the placings of a few stored endings. It moves a magnetic metal, and some other magnets, only as a whole, and those thin as a usual metal does. For up to three pairs of endings, DFT then relaxes up to 6 Å on each side of the interface, with the rest of the film rigid, and the same atoms of each slab alone. The values are those of the pair with the highest work of separation less the cost of its two cuts, which is the potential's less what the bare slabs gain in DFT. The crystals were relaxed once beforehand in VASP's r²SCAN+rVV10, and PET-MAD ranked their faces.", "check_against_measurements": {"summary": "The works were compared with published values for 30 pairs. The 6 pairs of solid elements, whose values rest on estimated surface energies, were 0.27 J/m² off (root mean square), but the 24 of a metal on a carbide, nitride or boride, mostly measured as liquid drops and then raised by 28% (the median by which the solid metals' calculated surface energies exceed their liquids' measured surface tensions), were 1.3 J/m² too high on average, and their differences hardly beat predicting none (1.15 against 1.26 J/m²). The work functions of 41 faces, nearly all of elements, were 0.31 eV off, and 0.11 eV too low on average. Works between other compounds, and the distance, are unchecked. About a fifth of the library was added after this comparison: most of its magnets, ordered alloys and semimetals, every crystal of over 24 atoms, and those with Pr, Nd or a noble gas.", "properties": {"work of separation": {"bar": "missed, with an error in a change of 1.18 J/m², against a bar of 0.45 and 1.44 for predicting no change", "least_change_taken_as_resolved": "1.45 J/m²"}, "contact potential": {"bar": "missed, with an error in a change of 0.41 eV, against a bar of 0.30 and 0.82 for predicting no change", "least_change_taken_as_resolved": "0.45 eV"}}}, "no_result": "The electrons did not reach self-consistency.", "run_times": ["structure search with the learned potential PET-MAD and D3 (60 atoms): 128 s on 16 vCPUs (AMD EPYC).", "a step, with no result, 2 runs: 3,519 to 5,932 s each on 16 vCPUs (AMD EPYC).", "r²SCAN+rVV10 relaxation of a slab in our DFT code (36 atoms): 162 s on 16 vCPUs (AMD EPYC).", "r²SCAN+rVV10 relaxation of a slab in our DFT code, 2 runs (24 atoms): 231 to 248 s each on 16 vCPUs (AMD EPYC, Intel Xeon).", "r²SCAN+rVV10 single point of a slab in our DFT code (36 atoms): 44 s on 16 vCPUs (AMD EPYC).", "r²SCAN+rVV10 single point of a slab in our DFT code, 2 runs (24 atoms): 103 to 165 s each on 16 vCPUs (AMD EPYC)."]}